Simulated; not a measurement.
{"material": "amorphous Zr₅₂Al₂₄Si₁₉Hf₅ oxynitride with 36% N", "family": "amorphous high-κ oxides", "design": {"base": "Zr", "second": "Hf", "second_percent": 5, "third": "Al", "third_percent": 24, "fourth": "Si", "fourth_percent": 19, "nitrogen": 36}, "nominal_atomic_percent": {"Al": 9.25, "Hf": 1.93, "N": 22.12, "O": 39.32, "Si": 7.33, "Zr": 20.05}, "method": "One cell of this glass, which learned potentials quenched from the melt and DFT then relaxed. One cell's values scatter about the glass's. Springs kept the hot anions from pairing. So fast a quench leaves more disorder than a real glass has, and the composition may really crystallise or unmix. VASP then calculated the cells in r²SCAN+rVV10 at one k-point, without spin. A learned potential proposes how the ions follow a strain or a field, and directions in which it slides are pinned. That can leave one cell's modulus a fifth too high. The moduli are Voigt's averages, an upper bound. Neighbours are counted within 1.32 times the cation's usual distance to its three nearest anions, and their means are over the cations. The mean bond length averages each kind of bond's median. The formation energy is from the elements' crystals and molecules, with no correction. The electrons' responses are plain r²SCAN's. The spectrum is of independent electrons on a finer mesh, with the empty bands raised by HSE06's shift. Tauc's line is fitted where α is 30,000 to 200,000 per cm, and no gap is given where it ends well below the cells' lowest transitions. The index is at 633 nm, from ε∞ in a finite field, with that spectrum's dispersion.", "check_against_measurements": {"summary": "Against measurements on dense films and bulk glasses of oxides and oxynitrides, this method's mean error, and its root-mean-square error in a change, were: density 1% low and 5% (45 cases); Young's modulus 18% low and 21% (29 cases); index 1% high and 3% (34 cases); dielectric constant κ 3% low and 37% (76 cases); Tauc gap 13% low and 23% (31 cases, and 1 with no value). Over amorphous materials of all sorts, they were 1% high and 2% for 50 bond lengths, and 1% high and 13% for 53 coordination numbers. No formation energy or thermal conductivity was compared.", "properties": {"density": {"bar": "met", "least_change_taken_as_resolved": "12%"}, "Young's modulus": {"bar": "missed, with an error in a change of 21% (23% among films), against a bar of 11% and 64% for predicting no change", "least_change_taken_as_resolved": "26%"}, "refractive index": {"bar": "missed, with an error in a change of 4.1% among films, against a bar of 3.5% and 19% for predicting no change", "least_change_taken_as_resolved": "7%"}, "dielectric constant κ": {"bar": "missed, with an error in a change of 37% (45% among films), against a bar of 15% and 90% for predicting no change", "least_change_taken_as_resolved": "57%"}, "Tauc gap": {"bar": "missed, with an error in a change of 23%, against a bar of 9% and 39% for predicting no change", "least_change_taken_as_resolved": "26%"}, "mean bond length": {"bar": "missed, with an error in a change of 2.7% among films, against a bar of 2% and 22% for predicting no change", "least_change_taken_as_resolved": "4%"}, "mean coordination number": {"bar": "missed, with an error in a change of 13% (15% among films), against a bar of 10% and 69% for predicting no change", "least_change_taken_as_resolved": "17%"}}}, "known_limit": "In the comparison with measurements, five of nine films with much La or Zr had a calculated κ of 1.6 to 1.8 times the measured one, though two of LaLuO₃ had a third too little. So a rise in κ that comes from adding either may not be real.", "atoms_in_the_cell": {"Al": 9, "Hf": 2, "N": 23, "O": 39, "Si": 7, "Zr": 21}, "density_g_per_cm3": 4.805, "youngs_modulus_gpa": 171.754, "mean_coordination": 5.333, "mean_bond_length_angstrom": 2.04, "formation_energy_ev_per_atom": -2.658, "static_dielectric_constant": 17.105, "refractive_index": 2.213, "tauc_gap_ev": 3.542, "bulk_modulus_gpa": 139.264, "shear_modulus_gpa": 66.342, "electronic_dielectric_constant": 4.658, "hse06_gap_between_levels_at_gamma_ev": 3.268, "failures": [], "structure_from_the_learned_potential": {"cubic_cell_side_angstrom": 10.809, "positions_angstrom": {"Al": [[0.25, 7.059, 3.426], [5.314, 5.8, 1.658], [8.38, 4.965, 2.628], [10.093, 8.52, 0.797], [4.124, 3.449, 5.737], [7.384, 9.843, 9.912], [8.331, 2.174, 9.978], [5.765, 1.469, 8.212], [9.65, 0.574, 0.667]], "Hf": [[10.251, 9.157, 6.378], [7.153, 6.736, 7.947]], "N": [[9.848, 5.368, 3.73], [8.701, 2.509, 6.015], [5.667, 7.407, 6.558], [8.836, 10.173, 4.862], [6.508, 8.399, 9.12], [6.66, 9.506, 2.736], [4.926, 1.829, 1.638], [10.775, 1.971, 4.165], [5.12, 4.454, 0.524], [6.251, 10.169, 5.598], [5.41, 5.975, 8.996], [7.609, 5.151, 6.395], [6.785, 5.998, 2.812], [3.571, 4.344, 7.274], [3.808, 8.021, 8.981], [4.425, 8.188, 3.639], [4.375, 0.149, 8.512], [1.797, 6.387, 7.931], [1.878, 8.191, 3.033], [5.115, 2.352, 9.728], [5.436, 1.994, 6.3], [3.943, 9.925, 1.517], [5.468, 7.572, 0.875]], "O": [[1.135, 3.657, 5.841], [3.375, 9.434, 6.393], [2.443, 1.552, 0.55], [8.614, 5.696, 1.002], [8.83, 0.669, 2.205], [9.761, 7.866, 2.396], [4.043, 0.467, 4.247], [0.845, 9.103, 7.907], [2.284, 3.902, 9.623], [3.392, 6.581, 5.194], [2.286, 10.07, 10.048], [10.747, 10.164, 1.205], [10.125, 2.136, 0.095], [1.922, 1.408, 7.195], [3.147, 3.002, 4.286], [6.185, 10.636, 0.19], [7.556, 7.787, 4.405], [1.594, 5.84, 3.545], [10.709, 7.687, 5.069], [4.006, 5.827, 2.798], [7.236, 2.38, 0.591], [8.452, 8.731, 0.263], [5.351, 4.508, 4.97], [8.538, 3.917, 9.74], [8.745, 7.89, 6.933], [1.554, 3.328, 2.137], [7.817, 3.424, 3.134], [6.484, 1.422, 4.006], [1.786, 0.122, 2.923], [0.822, 7.911, 0.254], [10.266, 5.264, 6.914], [8.616, 0.357, 10.104], [10.651, 2.965, 8.055], [7.529, 2.195, 8.34], [8.783, 6.278, 9.197], [0.85, 10.286, 5.266], [9.841, 0.226, 7.228], [6.898, 10.682, 8.149], [10.796, 4.896, 10.586]], "Si": [[5.232, 7.506, 9.873], [5.037, 8.818, 2.154], [7.329, 9.426, 4.44], [5.648, 2.891, 0.499], [5.422, 0.778, 5.083], [2.987, 6.844, 3.568], [9.23, 5.26, 10.364]], "Zr": [[1.052, 3.158, 0.216], [7.662, 7.687, 2.042], [8.826, 3.875, 7.601], [10.445, 0.178, 3.56], [1.977, 9.54, 1.308], [1.74, 7.864, 9.222], [4.147, 0.46, 10.616], [3.088, 1.822, 2.659], [4.298, 4.205, 9.371], [0.176, 1.807, 6.277], [8.013, 0.652, 6.554], [9.214, 6.259, 5.583], [5.364, 9.314, 7.467], [6.772, 0.789, 1.999], [3.804, 6.476, 7.246], [1.39, 4.43, 7.721], [2.489, 10.537, 7.92], [0.731, 3.97, 3.922], [7.095, 3.38, 4.94], [5.604, 6.574, 4.611], [2.783, 9.621, 4.425]]}}, "structure_relaxed_by_dft": {"cubic_cell_side_angstrom": 10.813, "positions_angstrom": {"Al": [[0.253, 7.049, 3.428], [5.322, 5.799, 1.658], [8.395, 4.959, 2.632], [10.095, 8.536, 0.805], [4.122, 3.457, 5.737], [7.381, 9.845, 9.922], [8.324, 2.183, 9.979], [5.753, 1.477, 8.205], [9.638, 0.583, 0.666]], "Hf": [[10.261, 9.153, 6.386], [7.171, 6.738, 7.95]], "N": [[9.865, 5.382, 3.722], [8.707, 2.505, 6.005], [5.682, 7.415, 6.564], [8.842, 10.179, 4.87], [6.516, 8.404, 9.121], [6.653, 9.514, 2.746], [4.918, 1.83, 1.627], [10.786, 1.975, 4.143], [5.115, 4.463, 0.507], [6.263, 10.185, 5.606], [5.412, 5.98, 8.992], [7.615, 5.161, 6.39], [6.795, 5.992, 2.812], [3.571, 4.348, 7.269], [3.821, 8.043, 8.982], [4.429, 8.181, 3.633], [4.37, 0.159, 8.506], [1.822, 6.369, 7.966], [1.878, 8.195, 3.038], [5.108, 2.354, 9.723], [5.435, 2.003, 6.299], [3.934, 9.917, 1.517], [5.481, 7.574, 0.874]], "O": [[1.129, 3.648, 5.839], [3.372, 9.443, 6.397], [2.418, 1.5, 0.579], [8.63, 5.687, 1.006], [8.814, 0.679, 2.204], [9.771, 7.872, 2.399], [4.046, 0.464, 4.245], [0.859, 9.084, 7.901], [2.285, 3.839, 9.609], [3.415, 6.592, 5.205], [2.283, 10.07, 10.041], [10.734, 10.182, 1.221], [10.108, 2.15, 0.104], [1.925, 1.43, 7.216], [3.14, 3.012, 4.292], [6.17, 10.622, 0.189], [7.554, 7.795, 4.407], [1.608, 5.85, 3.584], [10.713, 7.696, 5.069], [3.998, 5.832, 2.777], [7.222, 2.383, 0.582], [8.453, 8.742, 0.272], [5.359, 4.512, 4.974], [8.54, 3.923, 9.727], [8.752, 7.894, 6.942], [1.583, 3.351, 2.121], [7.832, 3.419, 3.137], [6.47, 1.428, 3.994], [1.785, 0.119, 2.941], [0.82, 7.933, 0.259], [10.279, 5.266, 6.919], [8.602, 0.364, 10.108], [10.644, 2.95, 8.05], [7.523, 2.194, 8.338], [8.794, 6.295, 9.21], [0.838, 10.314, 5.274], [9.843, 0.22, 7.231], [6.885, 10.686, 8.165], [10.812, 4.885, 10.566]], "Si": [[5.249, 7.507, 9.879], [5.038, 8.821, 2.156], [7.328, 9.438, 4.445], [5.634, 2.896, 0.493], [5.421, 0.778, 5.091], [3.0, 6.859, 3.568], [9.243, 5.261, 10.366]], "Zr": [[1.058, 3.136, 0.21], [7.677, 7.683, 2.055], [8.832, 3.868, 7.592], [10.431, 0.17, 3.548], [1.971, 9.561, 1.308], [1.758, 7.87, 9.241], [4.153, 0.45, 10.61], [3.082, 1.828, 2.659], [4.29, 4.206, 9.358], [0.184, 1.803, 6.257], [8.02, 0.645, 6.588], [9.231, 6.262, 5.586], [5.363, 9.316, 7.486], [6.761, 0.783, 1.999], [3.81, 6.478, 7.265], [1.386, 4.415, 7.721], [2.471, 10.547, 7.92], [0.754, 3.971, 3.913], [7.09, 3.357, 4.93], [5.614, 6.576, 4.631], [2.78, 9.635, 4.43]]}}, "run_times": ["melt and quench on the learned potential PET-MAD-S 1.6, 6 runs (96 to 104 atoms): 3,277 to 5,181 s each on 4 vCPUs (Intel Xeon).", "r²SCAN+rVV10 relaxation in VASP, 6 runs (96 to 104 atoms): 198 to 583 s each on 16 vCPUs (AMD EPYC, Intel Xeon).", "r²SCAN response to a field in VASP, 4 runs (96 to 104 atoms): 1,049 to 1,857 s each on 16 vCPUs (AMD EPYC, Intel Xeon).", "r²SCAN+rVV10 force constants in VASP, 4 runs (96 to 104 atoms): 380 to 718 s each on 16 vCPUs (AMD EPYC).", "r²SCAN+rVV10 elastic constants in VASP, 6 runs (96 to 104 atoms): 593 to 1,120 s each on 16 vCPUs (AMD EPYC, Intel Xeon).", "HSE06 levels in VASP, 4 runs (96 to 104 atoms): 141 to 292 s each on 16 vCPUs (AMD EPYC, Intel Xeon).", "r²SCAN optical spectrum in VASP, 4 runs (96 to 104 atoms): 459 to 1,352 s each on 16 vCPUs (AMD EPYC, Intel Xeon)."]}